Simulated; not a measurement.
{"formula": "Lu7Te", "space_group": "Cmcm", "property": "relaxed structure and formation energy", "method": {"name": "r²SCAN", "program": "dft", "known_error": "On alloys and other crystals with few anions or none in our tests, it missed measured formation enthalpies by 0.05 eV per atom and volumes by 1.5% on average. Its competing phases and elements may have used any of our builds. Put on one zero, their energies agreed within 0.13 meV per atom in nine of ten, but about one magnetic run in fifty ended in another state."}, "notes": ["A learned potential took the relaxation's first steps, and DFT finished it. No distortion of lower symmetry was looked for, except any that an order of spins or orbitals brings, so the crystal may be unstable against one.", "The values with spin–orbit coupling rest on a further run, with no atom moved. All the others leave it out.", "The hull is built from a list of measured and predicted phases of these elements, in the same method. Most of those were relaxed by a learned potential and then loosely by DFT, which in a few left the potential's cell as it was.", "The states at the Fermi level are averaged over about 0.1 eV.", "A label such as Lu1 counts that element's sites, in the structure's order.", "The formation energy is relative to hcp Lu (ferromagnetic in r²SCAN, unlike the real metal; the moments lower that metal by about 25 meV per Lu atom) and trigonal Te.", "Our list of phases has no other structure of this formula, so none was compared."], "structure": {"cell": {"a": 3.74, "b": 12.182, "c": 19.732}, "sites": [["Lu", "4c", 0, 0.0631, 0.25], ["Lu", "8f", 0, 0.1435, 0.012], ["Lu", "8f", 0, 0.2537, 0.6445], ["Lu", "8f", 0, 0.482, 0.1082], ["Te", "4c", 0, 0.352, 0.25]], "relaxed_in": "r²SCAN", "before_relaxation": {"source": "a measured one from the Crystallography Open Database", "space_group": "Cmcm", "cell": {"a": 3.742, "b": 12.278, "c": 19.77}, "sites": [["Lu", "4c", 0, 0.062, 0.25], ["Lu", "8f", 0, 0.1423, 0.0126], ["Lu", "8f", 0, 0.2552, 0.6454], ["Lu", "8f", 0, 0.48, 0.109], ["Te", "4c", 0, 0.352, 0.25]]}}, "values": {"formation_energy_eV_per_atom": -0.329, "energy_above_hull_meV_per_atom": 14, "cohesive_energy_eV_per_atom": 4.4, "band_gap_eV": 0.0, "states_at_fermi_level_per_eV_per_atom": 0.99, "unenhanced_sommerfeld_coefficient_mJ_per_K2_per_mol_of_atoms": 2.34, "density_g_per_cm3": 9.99, "volume_Å3_per_atom": 28.1, "magnetic_order": "none", "formation_energy_with_spin_orbit_eV_per_atom": -0.327, "band_gap_with_spin_orbit_eV": 0.0, "states_at_fermi_level_with_spin_orbit_per_eV_per_atom": 1.02, "dimensions_of_bonding": 3, "is_polar": false, "nearest_neighbours_Å": {"Lu–Te": 3.08, "Lu–Lu": 3.23}, "neighbours": {"Lu1": "3 Te (2 at 3.18 and 1 at 3.52 Å) and 10 Lu (4 at 3.51, 4 at 3.58 and 2 at 3.74 Å)", "Lu2": "12 Lu at 3.23 to 3.74 Å [anticuboctahedron]", "Lu3": "2 Te at 3.08 Å and 10 Lu at 3.30 to 3.74 Å", "Lu4": "1 Te at 3.21 Å and 11 Lu at 3.30 to 3.74 Å", "Te": "9 Lu at 3.08 to 3.52 Å"}, "lowest_mixture_of_other_formulas": [{"formula": "Lu8Te", "space_group": "P-62m", "share_of_atoms": 0.914, "formation_energy_eV_per_atom": -0.307, "structure_is_from": "the Materials Project"}, {"formula": "Lu8Te3", "space_group": "C2/m", "share_of_atoms": 0.086, "formation_energy_eV_per_atom": -0.735, "structure_is_by_analogy": true}], "energy_above_that_mixture_meV_per_atom": 14}, "measured": ["Measured at an unlisted temperature: a = 3.742 Å, b = 12.278 Å and c = 19.770 Å (Chen and Corbett, Journal of the American Chemical Society 125, 7794, 2003; COD 4124496). The relaxed volume is 1.0% smaller. In the measured cell, the relaxed fractional coordinates put every atom within 0.03 Å of its measured place.", "Measured: volume 28.38 Å³/atom (diffraction)."], "notes_on_the_results": {"notes": ["Through its 3 Te, Lu1 shares edges with 2 Lu, and corners with 20 Lu (Lu–Te–Lu 65 to 144°). Through its 2 Te, Lu3 shares edges with 2 Lu, and corners with 12 Lu (Lu–Te–Lu 65 to 143°). Through its 1 Te, Lu4 shares corners with 8 Lu (Lu–Te–Lu 67 to 143°).", "The relaxed crystal is itself among the listed phases, one from the Materials Project, and the Materials Project or the COD lists a sample in its space group.", "No lower state came from starting with parallel or opposed spins. The first, coarse run had moments, which died in the relaxation."]}, "run_times": {"relaxation_and_ground_state": ["r²SCAN single point, 3 runs (16 atoms): from 41 s (96 k-points, light settings) to 89 s (24 k-points, spin-polarised) on 4 vCPUs, summing to 3.0 min.", "r²SCAN single point, 18 runs: from 15 s (16 atoms, 80 k-points, spin-polarised, light settings) to 66 s (32 atoms, 48 k-points, spin-polarised, light settings) on 16 vCPUs (AMD EPYC), summing to 9.4 min.", "r²SCAN relaxation, 2 runs (16 atoms, 80 k-points, spin-polarised, 8 steps): 2.1 to 2.5 min each on 16 vCPUs (AMD EPYC).", "r²SCAN single point with band energies (16 atoms, 96 k-points, bands at 126 k-points): 40 s on 16 vCPUs (AMD EPYC).", "r²SCAN single point with density of states (16 atoms, 54 k-points, 432-point k-mesh for the density of states): 23 s on 16 vCPUs (AMD EPYC).", "r²SCAN+SOC single point with density of states (16 atoms, 54 k-points, 432-point k-mesh for the density of states): 80 s on 16 vCPUs (AMD EPYC).", "Together these used 4.6 vCPU-hours."]}}